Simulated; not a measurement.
{"formula": "LiBaP", "space_group": "P6_3/mmc", "property": "orbital make-up of the electronic states", "method": {"name": "r²SCAN+rVV10, with Löwdin's projections of the states", "program": "our DFT code", "known_error": "In our tests on 61 crystals, our DFT code and VASP agreed within 0.05 eV on a centre and 1 point on a share nine times in ten, but another choice of orbitals often changes a share by 10 to 60% of itself, and typically moves a centre by 0.1 eV, or by 0.3 for an early metal's d and 0.7 for a metal's p."}, "notes": ["Our DFT code projects the states on free atoms' orbitals, made orthogonal by Löwdin's method, and our own script averages over energy, so counts and shares are approximate.", "A shell's centre is the mean energy of the middle 80% of its filled states, over all its element's atoms, and its marks are the means around their 10% and 90% points. Its count includes its share of the bonds, so a formally empty shell has one too.", "Energies are from the valence-band top, and states are counted down to −17 eV. A shell may have gaps between its marks, so its centre is a mean and needn't be a level. Weight in a distant band can pull a mark far out, and the centre too.", "The shares of the highest filled and the lowest empty state are means over any states that are degenerate with them. Those within 0.3 eV can differ, since a flatter band nearby can outweigh that state.", "The rest of the states lies in shells that aren't named, such as most elements' outer s, or in no orbital, as between the atoms. Most metals' empty p shells aren't projected on, so their neighbours' counts and shares take in part of that weight.", "The empty d shell of Ba is projected on for the shares, and not for the counts.", "The d shell of Ba is wide enough to take in part of the neighbours' states, so its weight in the filled states can be too high.", "These states are calculated without spin–orbit coupling, which would split Ba 5p.", "The remaining notes are on the crystal's structure and ground state.", "The gap in r²SCAN+rVV10 is typically 20 to 30% too narrow, by our tests."], "values": {"filled_shells": {"Ba 5p": {"electrons_per_atom": 6.0, "centre_eV": -12.9, "lower_mark_eV": -13.1, "upper_mark_eV": -12.4}, "P 3p": {"electrons_per_atom": 4.9, "centre_eV": -1.06, "lower_mark_eV": -1.9, "upper_mark_eV": -0.5}}, "shares_within_0.3_eV_of_the_valence_band_top_percent": {"P 3p": 87, "Ba 5d": 8, "the rest": 5}, "shares_within_0.3_eV_of_the_conduction_band_bottom_percent": {"Ba 5d": 87, "P 3p": 4, "the rest": 9}, "shares_of_the_highest_filled_state_percent": {"P 3p": 94, "the rest": 6}, "shares_of_the_lowest_empty_state_percent": {"Ba 5d": 90, "P 3p": 2, "the rest": 8}}, "structure": {"cell": {"a": 4.501, "c": 8.673}, "sites": [["Li", "2c", "1/3", "2/3", 0.25], ["Ba", "2a", 0, 0, 0], ["P", "2d", "1/3", "2/3", 0.75]], "relaxed_in": "r²SCAN+rVV10", "starting_structure": "a calculated one from the Materials Project"}, "ground_state": {"method": "r²SCAN+rVV10", "program": "our DFT code", "energy_above_hull_meV_per_atom": 0, "magnetic_order": "none"}, "notes_on_the_results": {"notes": ["The highest energy at which Ba 5p holds most of the states is −12.61 eV, and the next band begins 3.65 eV above that."]}, "run_times": {"this_property": ["Our DFT code, r²SCAN+rVV10 single point with density of states, 2 runs (6 atoms, 147 k-points, 1,372-point k-mesh for the density of states): 6 s each on 16 vCPUs (AMD EPYC).", "Of these, the runs added for the analysis of the shells (methods run: r²SCAN+rVV10) used 96 vCPU-seconds.", "Of these, the runs added for the analysis of the band edges (methods run: r²SCAN+rVV10) used 96 vCPU-seconds.", "A calculation may also rest on runs that weren't added for it."]}}